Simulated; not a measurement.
{"material": "amorphous Ge₃₁As₁₉Se₅₀", "nominal_atomic_percent": {"As": 19.0, "Ge": 31.0, "Se": 50.0}, "how_its_cells_were_made": "A learned potential (a NEP) cooled 6 melts of about 100 atoms (starting temperature 1200 K) at 0.7 K/ps, under 0.3 GPa, and another, PET-MAD, annealed them. VASP, in r²SCAN+rVV10 without spin, then relaxed each glass's atoms and volume at 0 K. The melts were cooled under a load, which was chosen to bring six trial glasses near their measured densities. So fast a quench leaves more disorder than a real glass has, and the composition may really crystallise or unmix.", "cell": "Number 6 of 6. One cell's values scatter about the glass's.", "atoms_in_the_cell": {"As": 20, "Ge": 32, "Se": 52}, "structure": {"method": "A learned potential's quench, last relaxed in r²SCAN+rVV10 by our DFT code.", "cubic_cell_side_angstrom": 14.323, "positions_angstrom": {"As": [[0.76, 4.06, 2.81], [3.82, 7.77, 11.76], [10.68, 6.0, 11.58], [1.31, 1.81, 0.19], [4.32, 13.47, 5.35], [7.59, 5.95, 3.22], [5.06, 5.92, 3.2], [5.11, 7.16, 0.39], [7.91, 4.39, 5.13], [5.53, 13.86, 7.53], [11.17, 13.1, 6.75], [6.12, 1.81, 6.64], [11.65, 9.94, 12.02], [6.0, 0.72, 4.4], [5.53, 11.87, 11.76], [12.31, 11.1, 7.66], [9.2, 9.67, 12.36], [7.84, 12.96, 6.98], [12.07, 13.87, 10.55], [3.53, 3.93, 10.69]], "Ge": [[10.88, 7.48, 0.5], [7.46, 3.95, 1.73], [3.55, 13.14, 12.37], [0.7, 8.15, 5.63], [4.57, 2.5, 3.46], [0.13, 5.51, 11.1], [8.9, 7.67, 6.82], [14.3, 0.2, 13.11], [1.14, 12.33, 12.83], [2.79, 5.88, 8.03], [8.53, 9.71, 4.43], [12.1, 7.67, 12.74], [10.22, 4.46, 13.53], [5.51, 7.65, 9.97], [14.02, 5.2, 6.81], [5.67, 11.29, 2.59], [13.98, 1.62, 5.84], [9.68, 1.86, 4.49], [4.31, 1.58, 11.18], [7.15, 11.75, 13.81], [2.17, 2.03, 3.36], [12.19, 11.13, 0.05], [8.46, 1.04, 6.63], [9.5, 10.9, 1.55], [13.61, 12.4, 9.35], [10.15, 0.74, 14.32], [0.07, 11.57, 6.45], [7.06, 13.63, 10.91], [8.56, 8.42, 10.28], [11.54, 0.59, 8.39], [12.7, 13.99, 5.05], [2.94, 8.69, 2.73]], "Se": [[6.2, 13.19, 1.36], [3.48, 10.82, 1.83], [10.89, 5.27, 1.36], [6.65, 9.67, 9.5], [9.59, 11.74, 3.92], [7.41, 6.34, 10.58], [3.06, 3.55, 8.34], [8.45, 1.88, 2.38], [0.61, 8.62, 3.32], [0.63, 11.08, 10.81], [13.76, 3.1, 1.06], [5.34, 9.04, 13.17], [5.16, 3.33, 1.32], [1.91, 6.05, 5.76], [0.36, 10.84, 0.18], [9.61, 1.98, 8.49], [14.09, 12.27, 4.2], [7.32, 9.43, 6.44], [8.66, 13.47, 12.7], [11.37, 0.59, 3.33], [1.4, 3.59, 11.73], [3.01, 14.17, 10.24], [5.61, 11.48, 4.93], [4.62, 7.3, 7.78], [0.82, 13.41, 7.77], [8.73, 7.77, 13.8], [12.36, 13.74, 14.25], [7.85, 4.11, 13.72], [12.94, 7.38, 6.34], [4.26, 0.88, 13.45], [12.32, 4.8, 10.32], [10.3, 4.14, 4.84], [11.31, 9.12, 2.11], [8.56, 12.68, 9.26], [7.33, 9.47, 2.26], [11.23, 2.42, 12.92], [1.76, 9.91, 6.81], [2.01, 1.55, 5.68], [6.54, 1.59, 10.34], [0.02, 6.99, 12.93], [4.67, 4.34, 5.01], [2.77, 7.16, 0.96], [10.3, 8.24, 8.67], [1.52, 0.2, 2.0], [13.84, 1.12, 10.97], [7.84, 5.56, 7.2], [13.18, 2.32, 7.94], [1.26, 6.93, 9.51], [4.6, 5.72, 12.83], [4.6, 8.03, 4.32], [13.46, 3.72, 4.61], [10.06, 7.9, 4.75]]}}, "density": {"method": "The volume that VASP's r²SCAN+rVV10 gave after the learned potential's quench.", "known_error": "It was about 4% under the measured density in 32 chalcogenide glasses and films.", "g_per_cm3": 4.48}, "thermal_conductivity": {"method": "Calculated by the harmonic theory of Allen and Feldman, in r²SCAN+rVV10 without spin, by our plane-wave PAW DFT code. That relaxed the cell's atoms again at its volume, to 0.003 eV/Å, and found its force constants by perturbation theory, at 300 eV and Γ. They were interpolated to 4×4×4 wavevectors, with the long-ranged forces of the Born charges. A mode's diffusivity sums its couplings to the others by the heat flux, and we gave that sum's delta function a Gaussian's standard deviation of 0.41 meV, which is four spacings of the lower half of the modes. The modes have Bose–Einstein statistics, and the structure is frozen at every temperature. Anharmonicity, the long free paths of sound waves, any electrons' heat and a film's interfaces are left out.", "known_error": "It usually reads low, and it failed its check on changes. For about 35 chalcogenide glasses and films at room temperature, it gave a median of about 0.75 of the measured value, and 0.6 to 1.15 for eight in ten. Most bulk selenides read about 0.7, as did Ge₂Sb₂Te₅, the best-measured film, while one laboratory's films and two Te-rich glasses mostly read high. It followed the changes among bulk Ge–Ga–Se glasses, but among like tellurides it did worse than assuming none. Other temperatures are unchecked, and many such glasses soften or crystallise below 600 K.", "at_300_k_w_per_m_k": 0.171, "along_x_y_and_z_at_300_k_w_per_m_k": [0.175, 0.155, 0.182], "by_temperature_w_per_m_k": {"100 K": 0.152, "150 K": 0.162, "200 K": 0.167, "250 K": 0.169, "300 K": 0.171, "400 K": 0.172, "500 K": 0.173, "600 K": 0.173}}, "dielectric_response": {"method": "Perturbation theory in r²SCAN+rVV10 by our DFT code, on one shifted k-point, with the ions' part from the harmonic modes at Γ. One soft mode can dominate that part in a cell.", "known_error": "These weren't checked against measurements, and defect levels in a quenched cell's gap can inflate them. In 99 chalcogenide cells the electronic constant was a median 6% above that of a method in VASP, and the static one 9%. In this cell, the program warned that the k-points may be too few for this response.", "electronic_dielectric_constant": 8.7, "static_dielectric_constant": 12.1, "mean_born_charges_e": {"As": 0.32, "Ge": 2.14, "Se": -1.44}}, "run_times": ["r²SCAN+rVV10 relaxation, perturbation theory with a field and Allen–Feldman sums in our DFT code (104 atoms): 1,371 s on 16 vCPUs (AMD EPYC)."]}